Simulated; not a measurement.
{"molecule": "Mo(CO)(PF3)", "what": "The cross section and rate for the ionisation of carbonyl(trifluorophosphine)molybdenum by electrons, with its polarisability, in the gas", "formula": "CF3MoOP", "ligands": {"CO": "carbonyl", "PF3": "trifluorophosphine"}, "about": "Each species is calculated as one molecule in vacuum, in its lowest form found. Molecules are chosen to fill series, and some have never been made.", "series": ["The ions of M(CO)(PF3), in the gas", "The ions of Mo(CO)L (L neutral), in the gas", "The ions of Mo(CO)ₙ(PF3), in the gas", "The ions of Mo(CO)₂₋ₙ(PF3)ₙ, in the gas"], "method": {"structure": "The lowest form found of the neutral, a triplet, from starts that the learned potential OrbMol-v2 proposed. It was relaxed in ωB97X-D3(BJ), in PySCF.", "cross_section": "The binary-encounter-Bethe (BEB) model of Kim and Rudd (Phys. Rev. A 50, 3954), a formula with no fitted constant, on the binding and kinetic energies of Hartree–Fock orbitals from PySCF 2.15.1. Those are in def2-TZVP. The level with the largest share (98%) of the orbital that ωB97X-D3(BJ)'s ion lacks is moved to ωB97M-V's vertical ionisation energy, as is any that lies above that, and the others keep Hartree–Fock's energies, which are often too deep. The rates depend strongly on those levels, so they're rougher than the peak. It's the total over all the ions that a collision gives, but leaves out excitation followed by autoionisation. Orbitals of like energies are listed together. Atoms beyond Ne have that basis uncontracted, and SBKJC core potentials, after Huo and Kim (Chem. Phys. Lett. 319, 576). Ionisation from those cores is left out.", "on_G₀W₀'s_levels": "The same sum, on ωB97X-D3(BJ)'s orbitals in that basis, with their binding energies from PySCF's G₀W₀ (density-fitted, by analytic continuation), and with no level moved. Each estimates a band of the photoelectron spectrum, without spin–orbit coupling, though beyond about 20 eV a real band often breaks up into satellites. Levels that DFT puts deeper than 40 eV only keep DFT's energies, and are marked so. A level's make-up is Löwdin's, in the free atoms' orbitals. Each spin has levels of its own, which only roughly stand for the ion's multiplets.", "dipole_and_polarisability": "ωB97M-V without its VV10 term, in PySCF, with all electrons in x2c-TZVPPall and diffuse functions. The polarisability is the electronic part alone, from the dipole in small static fields."}, "checks_against_measurements": ["On 1 measured peak cross section of a transition metal's compound, BEB on Hartree–Fock's levels is off by 0.30 Å² (2.0%), but that is too few to judge. BEB on G₀W₀'s levels is off by 9.7%.", "The rates, and the cross sections away from the peak, aren't checked.", "On 23 measured first photoelectron bands of transition metals' compounds (mostly closed shells), G₀W₀ is off by a mean of 0.25 eV (2.6%) and at most 0.7 eV, which passes the limit of 5% that was set beforehand. Their deeper levels aren't checked.", "On 16 measured polarisabilities (of hydrides, halides, three metallocenes and OsO4), ωB97M-V is off by a mean of 0.31 Å³ (3.6%), which passes the limit of 6% that was set beforehand, as do its trends. It had no case like this one, so this counts as unchecked."], "doubts": ["Some of these results are doubtful; see the notes after them."], "vertical_ionisation_energy_eV": {"ωB97M-V": 7.44, "PBE0-D3(BJ)": 7.58, "r²SCAN-D4": 7.65, "B2GP-PLYP-D3(BJ)": 7.77, "CCSD(T)": 7.66}, "Hartree–Fock_orbitals_[binding_eV,kinetic_eV,electrons]": [[7.2, 41.0, 1, "moved to the ionisation energy"], [7.9, 41.0, 1], [8.9, 40.3, 1], [9.3, 47.9, 1], [9.7, 48.0, 1], [9.9, 49.5, 1], [13.7, 47.5, 2], [15.9, 52.3, 2], [16.4, 53.9, 4], [17.5, 90.7, 2], [17.9, 87.0, 4], [19.1, 81.1, 4], [20.2, 69.6, 2], [20.8, 71.9, 5], [21.2, 67.0, 1], [24.5, 62.1, 2], [39.4, 76.6, 2], [43.8, 104.8, 4], [45.3, 92.8, 2], [46.3, 50.8, 1], [48.0, 49.0, 2], [51.3, 48.9, 3], [79.0, 32.7, 1], [81.9, 32.2, 1], [308.4, 436.2, 2], [560.4, 794.4, 2], [716.0, 1013.4, 6]], "BEB_cross_section_Å²": {"8 eV": 0.0671, "10 eV": 0.649, "12 eV": 1.54, "15 eV": 2.74, "20 eV": 4.83, "30 eV": 8.7, "50 eV": 12.2, "70 eV": 13.5, "100 eV": 13.7, "200 eV": 11.6, "500 eV": 7.28, "1000 eV": 4.54}, "its_peak": {"eV": 90, "Å²": 13.7}, "BEB_rate_coefficient_for_Maxwellian_electrons_m³_per_s": {"kT = 2 eV": {"value": 7.7e-16, "with_the_methods'_highest_and_lowest_ionisation_energies": [7.2e-16, 7.7e-16]}, "kT = 3 eV": {"value": 4.3e-15, "with_the_methods'_highest_and_lowest_ionisation_energies": [4.1e-15, 4.3e-15]}, "kT = 5 eV": {"value": 2.1e-14, "with_the_methods'_highest_and_lowest_ionisation_energies": [2.1e-14, 2.1e-14]}, "kT = 10 eV": {"value": 9.4e-14, "with_the_methods'_highest_and_lowest_ionisation_energies": [9.3e-14, 9.4e-14]}}, "on_G₀W₀'s_levels": {"G₀W₀_levels_[binding_eV,kinetic_eV,electrons,make-up]": [[7.3, 46.3, 1, "74% Mo 4d"], [7.7, 40.1, 1, "74% Mo 4d, 21% Mo 5s"], [8.0, 47.0, 2, "70% Mo 4d"], [8.2, 48.8, 1, "90% Mo 4d"], [8.5, 48.0, 1, "74% Mo 4d"], [12.4, 54.7, 2, "34% F 2p, 22% Mo 4d"], [14.5, 56.4, 3, "42% O 2p, 24% C 2p"], [14.5, 73.7, 2, "48% F 2p, 26% O 2p"], [14.9, 91.6, 2, "96% F 2p"], [15.0, 66.8, 1, "41% F 2p, 36% O 2p"], [15.0, 74.4, 1, "57% F 2p, 27% O 2p"], [15.2, 82.0, 1, "81% F 2p"], [15.4, 72.7, 2, "60% F 2p, 22% O 2p"], [16.5, 80.6, 4, "96% F 2p"], [17.6, 65.0, 2, "57% F 2p"], [18.3, 71.0, 6, "60% F 2p"], [21.7, 62.1, 2, "57% F 2p, 24% P 3s"], [33.3, 77.8, 2, "58% O 2s"], [37.3, 105.5, 4, "88% F 2s"], [38.8, 90.3, 2, "75% F 2s"], [43.2, 50.0, 2, "99% Mo 4p", "DFT's"], [44.5, 49.2, 3, "98% Mo 4p", "DFT's"], [45.0, 49.3, 1, "97% Mo 4p", "DFT's"], [71.2, 32.9, 2, "96% Mo 4s", "DFT's"], [282.0, 435.4, 2, "99% C 1s", "DFT's"], [523.9, 793.7, 2, "100% O 1s", "DFT's"], [674.2, 1012.8, 6, "100% F 1s", "DFT's"]], "BEB_cross_section_Å²": {"8 eV": 0.121, "10 eV": 1.18, "12 eV": 2.22, "15 eV": 3.67, "20 eV": 6.62, "30 eV": 11.1, "50 eV": 15.0, "70 eV": 16.2, "100 eV": 16.3, "200 eV": 13.7, "500 eV": 8.47, "1000 eV": 5.25}, "its_peak": {"eV": 84, "Å²": 16.4}, "BEB_rate_coefficient_for_Maxwellian_electrons_m³_per_s": {"kT = 2 eV": 1.2e-15, "kT = 3 eV": 6.3e-15, "kT = 5 eV": 2.9e-14, "kT = 10 eV": 1.2e-13}, "agreement": "Its first level, at 7.27 eV, is 2% below ωB97M-V's vertical ionisation energy. Its peak is 20% above that on Hartree–Fock's levels, and its rate at kT = 3 eV is 45% above theirs."}, "in_ωB97M-V": {"dipole_moment_D": 6.0, "mean_polarisability_Å³": 13.4}, "atoms_in_ωB97X-D3(BJ)_Å": "Mo 0.000 0.000 0.000; C 0.377 1.803 -0.501; O 0.623 2.890 -0.804; F 3.054 1.185 -0.577; P 2.200 -0.041 -0.094; F 2.930 -1.117 -0.997; F 3.034 -0.317 1.222", "notes_on_the_results": {"doubts": ["The singlet of Mo(CO)(PF3) lies too close to its triplet to be sure of its spin."]}, "run_times": ["ωB97X-D3(BJ) relaxations of a neutral species, with its vibrations, and its single points in four functionals and with spin–orbit coupling, and its ions at that structure, its Hartree–Fock orbitals and its dipole in small fields, in PySCF (7 atoms): 2,476 s on 8 vCPUs (AMD EPYC).", "ωB97X-D3(BJ) single points of a neutral and its cation, with the neutral's Hartree–Fock orbitals and G0W0 levels, in PySCF (7 atoms): 222 s on 4 vCPUs (Intel Xeon)."]}